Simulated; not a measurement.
{"formula": "ScWN3", "space_group": "R3c", "property": "relaxed structure and formation energy", "method": {"name": "r²SCAN", "program": "our DFT code", "known_error": "On compounds other than oxides and halides in our tests, it missed measured formation enthalpies by 0.06 eV per atom and volumes by 1.6% on average. Its competing phases and elements may have used one too. Put on one zero, their energies agreed within 0.13 meV per atom in nine of ten, but about one magnetic run in fifty ended in another state."}, "notes": ["A learned potential took the relaxation's first steps, and DFT finished it. No distortion of lower symmetry was looked for, except any that an order of spins or orbitals brings, so the crystal may be unstable against one.", "The values with spin–orbit coupling rest on a further run, with no atom moved. All the others leave it out. In our tests on six compounds, our DFT code and VASP differed by 0.01 eV per atom on average in the coupling's effect on the formation energy.", "The hull is built from a list of measured and predicted phases of these elements, in the same method. Most of those were relaxed by a learned potential and then loosely by DFT, which in a few left the potential's cell as it was.", "In our tests the cohesive energies of 22 transition metals missed by 0.4 eV per atom on average, and a compound carries its elements' errors in proportion.", "The formation energy is relative to hcp Sc (ferromagnetic in r²SCAN, unlike the real metal; the moments lower that metal by about 40 meV per Sc atom), bcc W and N₂ molecules.", "The gap in r²SCAN is typically 20 to 30% too narrow, by our tests.", "With spin–orbit coupling a gap in r²SCAN is usually too narrow, so it needn't be nearer the real one than the gap without."], "caution": "Some of these results are doubtful; see the notes after them.", "structure": {"cell": {"a": 5.318, "c": 14.16}, "sites": [["Sc", "6a", 0, 0, 0], ["W", "6a", 0, 0, 0.2207], ["N", "18b", 0.0545, 0.3402, 0.2782]], "relaxed_in": "r²SCAN", "before_relaxation": {"source": "a calculated one from the Alexandria database", "space_group": "R3c", "cell": {"a": 5.354, "c": 14.263}, "sites": [["Sc", "6a", 0, 0, 0], ["W", "6a", 0, 0, 0.2197], ["N", "18b", 0.0539, 0.3405, 0.2781]]}}, "values": {"formation_energy_eV_per_atom": -1.105, "energy_above_hull_meV_per_atom": 49, "cohesive_energy_eV_per_atom": 6.38, "band_gap_eV": 1.81, "gap_is_direct": false, "least_direct_gap_eV": 1.86, "density_g_per_cm3": 7.78, "volume_Å3_per_atom": 11.56, "magnetic_order": "none", "formation_energy_with_spin_orbit_eV_per_atom": -1.094, "band_gap_with_spin_orbit_eV": 1.7, "least_direct_gap_with_spin_orbit_eV": 1.74, "dimensions_of_bonding": 3, "is_polar": true, "nearest_neighbours_Å": {"W–N": 1.87, "Sc–N": 2.19}, "neighbours": {"Sc": "6 N (3 at 2.19 and 3 at 2.27 Å) and 7 W (1 at 3.13, 3 at 3.16 and 3 at 3.46 Å) [ScN₆ octahedron, angles 77 to 108°]", "W": "6 N (3 at 1.87 and 3 at 2.24 Å) and 7 Sc (1 at 3.13, 3 at 3.16 and 3 at 3.46 Å) [WN₆ octahedron, uneven bonds, angles 78 to 102°]", "N": "2 W at 1.87 and 2.24 Å and 2 Sc at 2.19 and 2.27 Å"}, "shortest_distances_of_other_pairs_Å": {"Sc–Sc": 3.87, "W–W": 3.87}, "lowest_mixture_of_other_formulas": [{"formula": "W2N3", "space_group": "Cm", "share_of_atoms": 0.5, "formation_energy_eV_per_atom": -0.562, "structure_is_from": "the Materials Project"}, {"formula": "ScN", "space_group": "Fm-3m", "share_of_atoms": 0.4, "formation_energy_eV_per_atom": -2.18, "structure_is_from": "the Materials Project"}, {"formula": "N2", "space_group": "Pa-3", "share_of_atoms": 0.1, "formation_energy_eV_per_atom": -0.016, "structure_is_from": "the Materials Project"}], "energy_above_that_mixture_meV_per_atom": 49}, "notes_on_the_results": {"notes": ["In a separate calculation of its elastic constants at 0 K, a strain lowered the structure's energy, so it came out mechanically unstable. These values are for it undistorted.", "Through its 6 N, Sc shares a face with 1 W, edges with 3 W, and corners with 6 Sc (Sc–N–Sc 121°) and 3 W. Through its 6 N, W shares a face with 1 Sc, edges with 3 Sc, and corners with 3 Sc and 6 W (W–N–W 141°).", "Another structure of this formula, one from the Materials Project in space group P-1, lies 128 meV per atom above the crystal.", "No moments survive from a start with parallel spins.", "The band gap is indirect, from a point near k = (0.38, 0, 0.29) to a point near k = (0.31, 0.31, 0.01). The least direct gap lies at a point near k = (0.31, 0.31, 0). Here k is in the reciprocal axes of the conventional cell."]}, "run_times": {"relaxation_and_ground_state": ["The learned potential PET-MAD, first guess at the structure, which DFT may not use (10 atoms): 12 s on 4 vCPUs (Intel Xeon).", "Our DFT code, r²SCAN single point, 3 runs (10 atoms): from 5 s (4×4×4 k-mesh) to 10 s (7×7×7 k-mesh) on 4 vCPUs (AMD EPYC), summing to 22 s.", "Our DFT code, r²SCAN relaxation (10 atoms, 108 k-points, 6 steps): 10 s on 4 vCPUs (AMD EPYC).", "Our DFT code, r²SCAN single point with band energies, 4 runs (10 atoms, 108 k-points): from 6 s (bands at 50 k-points) to 8 s (bands at 30 k-points) on 4 vCPUs (AMD EPYC), summing to 29 s.", "Our DFT code, r²SCAN+SOC single point with band energies (10 atoms, 4×4×4 k-mesh, bands at 12 k-points): 11 s on 4 vCPUs (AMD EPYC).", "Our DFT code, r²SCAN+SOC single point with band energies (10 atoms, 4×4×4 k-mesh, with a search for the band edges over many further k-points): 6 s on 16 vCPUs (AMD EPYC).", "Together these used 7.2 vCPU-minutes."]}}